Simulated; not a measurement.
{"formula": "Rb2NaInH6", "space_group": "Fm-3m", "property": "spin–orbit splittings at the band edges", "method": {"name": "r²SCAN with spin–orbit coupling", "program": "dft", "known_error": "In our tests on 11 semiconductors with no atom heavier than tellurium, r²SCAN's split-off energies were typically 5% under the measured ones (in Carrier and Wei, arXiv:cond-mat/0403409), while its gaps are usually too narrow, and its spin splittings have had only one test against measurement (Sakano et al., arXiv:1205.3005)."}, "notes": ["The bands, and so the gap, were made self-consistent with spin–orbit coupling, with no atom moved.", "The crystal has an inversion, which with time reversal keeps every level twofold, so no band's spins are split.", "The remaining notes are on the crystal's structure and ground state.", "The gap in r²SCAN is typically 20 to 30% too narrow, by our tests."], "values": {"r²SCAN_gap_without_the_coupling_eV": 1.72, "r²SCAN_gap_with_the_coupling_eV": 1.72, "valence_top_at": "X", "conduction_bottom_at": "Γ", "valence_spin_splitting_meV": 0, "valence_spin_splitting_coefficient_α_eV_Å": 0, "conduction_spin_splitting_meV": 0, "conduction_spin_splitting_coefficient_α_eV_Å": 0}, "structure": {"cell": {"a": 8.577}, "sites": [["Rb", "8c", 0.25, 0.25, 0.25], ["Na", "4a", 0, 0, 0], ["In", "4b", 0.5, 0.5, 0.5], ["H", "24e", 0.2712, 0, 0]], "relaxed_in": "r²SCAN", "starting_structure": "a calculated one from the Alexandria database"}, "ground_state": {"method": "r²SCAN", "program": "dft", "energy_above_hull_meV_per_atom": 4, "magnetic_order": "none"}, "notes_on_the_results": {"notes": ["Without the coupling, neither edge is a threefold level that lies clear of the other bands, so no split-off energy is given."]}, "run_times": {"this_property": ["r²SCAN+SOC single point with band energies (10 atoms, 4×4×4 k-mesh, with a search for the band edges over many further k-points): 7 s on 16 vCPUs (Intel Xeon)."]}}